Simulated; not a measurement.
{"formula": "KPbFe2Br8", "space_group": "C2/m", "property": "orbital make-up of the electronic states", "method": {"name": "r²SCAN+U+rVV10 (U = 2.5 eV on Fe), with Löwdin's projections of the states", "program": "our DFT code", "known_error": "In our tests on eleven compounds of Cr to Ni, VASP's U, which acts on other orbitals than our DFT code's, gave the d states 1 to 9 points more of the valence edge, in one made the lowest empty state another band's, and moved the d states' centre up by up to 0.4 eV and the anion's p down by up to 0.6 in the five where those were compared, while another choice of orbitals often changes a share by 10 to 60% of itself."}, "notes": ["Our DFT code projects the states on free atoms' orbitals, made orthogonal by Löwdin's method, and our own script averages over energy, so counts and shares are approximate.", "A shell's centre is the mean energy of the middle 80% of its filled states, over all its element's atoms, and its marks are the means around their 10% and 90% points. Its count includes its share of the bonds, so a formally empty shell has one too.", "Energies are from the valence-band top, and states are counted down to −12 eV, or −17 for K 3p, Pb 6s, Pb 6p and Br 4p. A shell may have gaps between its marks, so its centre is a mean and needn't be a level. Weight in a distant band can pull a mark far out, and the centre too.", "The U lowers the filled states of the shell that it acts on and raises the empty ones, so these figures depend on its size.", "The shares of the highest filled and the lowest empty state are means over any states that are degenerate with them. Those within 0.3 eV can differ, since a flatter band nearby can outweigh that state.", "The rest of the states lies in shells that aren't named, such as most elements' outer s, or in no orbital, as between the atoms. Most metals' empty p shells aren't projected on, so their neighbours' counts and shares take in part of that weight.", "These states are calculated without spin–orbit coupling, which would split Br 4p and Pb 6p.", "The remaining notes are on the crystal's structure and ground state.", "In our tests on five chlorides and bromides, the gap in r²SCAN with a U was up to 1.5 eV too narrow.", "r²SCAN+U+rVV10 can choose the wrong magnetic order, or give one to a crystal that really has none."], "caution": "The crystal's structure or ground state is in some doubt; see the notes after the results.", "structure": {"cell": {"a": 10.715, "b": 7.81, "c": 9.831, "beta": 95.79}, "sites": [["K", "2a", 0, 0, 0], ["Pb", "2c", 0, 0, 0.5], ["Fe", "4i", 0.3939, 0, 0.7339], ["Br", "4i", 0.2798, 0, 0.5097], ["Br", "4i", 0.304, 0, 0.9429], ["Br", "8j", 0.0313, 0.2514, 0.7351]], "relaxed_in": "r²SCAN+U+rVV10 (U = 2.5 eV on Fe)", "starting_structure": "a calculated one from the Alexandria database"}, "values": {"filled_shells": {"K 3p": {"electrons_per_atom": 6.0, "centre_eV": -12.99, "lower_mark_eV": -13.0, "upper_mark_eV": -12.9}, "Pb 6s": {"electrons_per_atom": 2.0, "centre_eV": -7.14, "lower_mark_eV": -8.3, "upper_mark_eV": -1.3}, "Pb 6p": {"electrons_per_atom": 1.4, "centre_eV": null, "lower_mark_eV": null, "upper_mark_eV": -2.1}, "Fe 3d": {"electrons_per_atom": 6.1, "centre_eV": -5.22, "lower_mark_eV": -6.3, "upper_mark_eV": -1.3}, "Br 4p": {"electrons_per_atom": 5.5, "centre_eV": -2.29, "lower_mark_eV": -3.9, "upper_mark_eV": -1.2}}, "shares_within_0.3_eV_of_the_valence_band_top_percent": {"Fe 3d": 78, "Br 4p": 20, "Pb 6p": 1, "the rest": 1}, "shares_within_0.3_eV_of_the_conduction_band_bottom_percent": {"Fe 3d": 71, "Br 4p": 27, "Pb 6s": 1, "Pb 6p": 1, "the rest": 1}, "shares_of_the_highest_filled_state_percent": {"Fe 3d": 77, "Br 4p": 21, "Pb 6p": 1, "the rest": 1}, "shares_of_the_lowest_empty_state_percent": {"Fe 3d": 75, "Br 4p": 23, "Pb 6p": 1, "the rest": 1}}, "ground_state": {"method": "r²SCAN+U+rVV10", "program": "our DFT code", "energy_above_hull_meV_per_atom": 95, "magnetic_order": "antiferromagnetic"}, "notes_on_the_results": {"notes": ["Part of Pb 6p lies far down, among the s bands, which pull its lower mark down to −14.8 eV, and can pull its centre too, which comes out at −4.62 eV, so neither is given as a value.", "The highest energy at which K 3p holds most of the states is −12.93 eV, and the next band begins 5.00 eV above that.", "The remaining notes are on the crystal's structure and ground state.", "The electrons with a U may settle in several states, and this is the lowest that a search found in this cell."]}, "run_times": {"this_property": ["Our DFT code, r²SCAN+U+rVV10 single point with density of states (24 atoms, 96 k-points, 270-point k-mesh for the density of states, spin-polarised): 9.5 min on 16 vCPUs (Intel Xeon)."]}}